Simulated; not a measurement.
{"formula": "Rb2Pt(CN)4", "space_group": "Imma", "property": "point defect", "of": {"defect": "O on N's site", "site": ["N", "8i", 0.2206, 0.25, 0.9699]}, "method": {"name": "HSE06 supercell at one k-point, with the atoms held where r²SCAN left them after a search in PBEsol, and corrected for its size", "program": "VASP 6.6.1, with our DFT code for the band gap and the permittivities, and pydefect 0.10.1 for the correction"}, "notes": ["Charges from +1 to −1 were calculated, in a supercell of 66 atoms whose images lie 11.2 Å apart. There, at one mean-value k-point, away from Γ, VASP relaxed eleven defect structures with PBEsol, and then, with r²SCAN, the best at each charge that the defect held. A relaxation stops, often at its first step in the second functional, once it is predicted to gain under 4 meV more in the first or 8 meV in the second, and that gain is counted. One that runs out of steps may have up to 50 meV left. The size correction (after Kumagai and Oba) uses a static permittivity of 4.6 to 5.6 by axis. Of two sites it is on the one that is lowest at a charge of +1, by 0.03 eV in PBEsol. Its other charges were started only there, and on another site its levels may differ.", "Only the nearest neighbours are listed, so longer bonds may be left out.", "In such a compound of Pt, HSE06's gap may be too wide as well as too narrow, and the levels' depths err with it.", "The remaining notes are on the crystal's structure and ground state.", "The gap in r²SCAN is typically 20 to 30% too narrow, by our tests.", "With spin–orbit coupling a gap in r²SCAN is usually too narrow, so it needn't be nearer the real one than the gap without."], "caution": "Some of these results are doubtful; see the notes after them.", "values": {"host_band_gap_eV": 3.48, "stable_charges": [1, 0], "transition_levels": [{"charges": "+1/0", "above_valence_band_eV": 2.65, "below_conduction_band_eV": 0.84}]}, "structure": {"cell": {"a": 7.435, "b": 11.167, "c": 11.184}, "sites": [["Rb", "4a", 0, 0, 0], ["Rb", "4e", 0, 0.25, 0.7221], ["Pt", "4c", 0.25, 0.25, 0.25], ["C", "8g", 0.25, 0.0727, 0.25], ["C", "8i", 0.2373, 0.25, 0.0733], ["N", "8g", 0.25, 0.5315, 0.25], ["N", "8i", 0.2206, 0.25, 0.9699]], "relaxed_in": "r²SCAN", "starting_structure": "a measured one from the Crystallography Open Database"}, "ground_state": {"method": "r²SCAN", "program": "our DFT code", "energy_above_hull_meV_per_atom": 0, "magnetic_order": "none"}, "notes_on_the_results": {"notes": ["VASP then ran HSE06 on three of the defect's structures and on the perfect cell, with the atoms held. Those are the states that were stable in r²SCAN or might become so, and the hybrid hasn't tested any other charge. The valence-band top is the perfect cell's highest level, moved by r²SCAN's step from its k-point to the true top, and the gap of 3.5 eV is HSE06's by our DFT code. These values leave out spin–orbit coupling, which narrows the ground state's gap by 0.19 eV.", "As the Fermi level rises through the gap, the defect's charge goes from +1 to 0. (+1/0) lies 2.65 eV above the valence-band top and 0.84 eV below the conduction-band bottom. No negative state was found to be stable in the gap (though the crossing (0/−1) lies only 0.24 eV inside the conduction band).", "Counting from the valence-band top, the study from r²SCAN's energies, in the same gap, has (+1/0) at 2.46 eV.", "At a charge of +1, it has 1 C at 1.14 Å, where N had 1 C at 1.16 Å, and lies 0.4 Å off the site. At a charge of 0, with one unpaired electron and 50% of the atoms' spin on one C, one O and one Pt, it has 1 C at 1.17 Å, where N had 1 C at 1.16 Å, and lies 0.4 Å off the site.", "At a charge of +1, HSE06 leaves a force of 0.9 eV/Å, net of any in the perfect cell, on an atom, so that state might gain up to some tenths of an eV by relaxing."], "on_the_method": {"known_error": "Twenty donors' levels were 0.13 eV from measured ones on average, but the eight deeper than 0.1 eV were 0.3 off and the worst 1.2."}}, "run_times": {"this_property": ["Our DFT code, HSE06 single point with band energies (22 atoms, 3×3×3 k-mesh, bands at 1 k-point): 1.8 min on 16 vCPUs (AMD EPYC).", "Our DFT code, r²SCAN single point with band energies (22 atoms, 45 k-points, bands at 4 k-points): 14 s on 4 vCPUs (AMD EPYC).", "Our DFT code, r²SCAN DFPT Γ-point phonons, permittivity and Born charges with their ground state (22 atoms, 32 k-points, further k-points of its own for the field's response): 7 s on one H100 GPU.", "pydefect, finite-size charge corrections, 12 runs: 2 to 3 s each on 4 vCPUs (AMD EPYC), summing to 26 s.", "Its runs, timed or not, include those on the perfect crystal, and the semilocal search for the defect's structures."]}}